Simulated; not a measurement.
{"formula": "CaF2", "space_group": "Fm-3m", "property": "sound speeds, the Debye temperature, and rough estimates of the thermal conductivity", "method": {"name": "Christoffel's equation for sound, starting from the crystal as relaxed in r²SCAN", "program": "dft", "run_in": "r²SCAN", "by_quantity": ["Debye temperature, longitudinal speed of sound, transverse speed of sound: r²SCAN, from the elastic constants"], "in_general": "The elastic constants, from strained cells in the ground state's own method, give the speeds and the Debye temperature. Cahill's model gives the conductivity of a glass, and Slack's formula a rough one for the crystal, with no scattering calculated and the anharmonicity guessed from Poisson's ratio. In our test on 51 measured crystals, with r²SCAN's elastic constants, Slack's was typically off by a factor of 2.6, either way. The ground state's own program gives the stresses. Our own scripts fit the elastic constants to them, and apply the published formulas."}, "structure": {"cell": {"a": 5.439}, "sites": [["Ca", "4a", 0, 0, 0], ["F", "8c", 0.25, 0.25, 0.25]], "relaxed_in": "r²SCAN", "starting_structure": "a measured one from the Crystallography Open Database"}, "values": {"longitudinal_sound_speed_of_a_polycrystal_in_km/s": 6.79, "shear_sound_speed_of_a_polycrystal_in_km/s": 3.71, "Debye_mean_of_the_sound_speeds_in_km/s": 4.11, "highest_sound_speed_in_any_direction_in_km/s": 7.3, "lowest_sound_speed_in_any_direction_in_km/s": 3.31, "acoustic_impedance_of_a_polycrystal_in_MRayl": 21.9, "Debye_temperature_from_the_elastic_constants_in_K": 514, "least_lattice_thermal_conductivity_at_300_K_by_Cahill's_model_in_W/(m_K)": 1.16, "lattice_thermal_conductivity_at_300_K_by_Slack's_formula_in_W/(m_K)": 14.6}, "notes_on_the_results": {"notes": ["Sound, from the elastic constants by the DFT code's r²SCAN: in a polycrystal 6.79 km/s lengthwise and 3.71 in shear, from a bulk modulus of 89.7 GPa, a shear modulus of 44.3 GPa and a density of 3.22 g/cm³. Its acoustic impedance is 21.9 MRayl.", "The three waves' speeds in km/s are 7.30, 3.31 and 3.31 along a. Over all directions they range from 3.31 to 7.30.", "Debye temperature: 514 K, from a mean speed of 4.11 km/s, which is over the single crystal's directions and weights the slowest waves most.", "Cahill's model gives 1.16 W/(m K) at 300 K for the conductivity that its lattice would have as a glass, which is roughly the least that it could have.", "Slack's formula gives 15 W/(m K) at 300 K, for 3 atoms in the primitive cell and a Grüneisen parameter of 1.70, which is only guessed from Poisson's ratio, 0.29. No scattering of phonons was calculated."]}, "run_times": {"this_calculation": ["r²SCAN relaxation in a fixed cell for the elastic constants, 2 runs (3 atoms, 432 k-points, 3 steps): 3 s each on 4 vCPUs (AMD EPYC 9R45)."]}}